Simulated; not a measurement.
{"formula": "Ti8GeSi7", "space_group": "P-1", "property": "vacancy", "of": {"defect": "Ge vacancy", "charge": 0}, "method": {"name": "r²SCAN supercell, relaxed in a fixed cell", "program": "dft", "known_error": "In 25 pure metals the vacancy's energy was 0.3 eV from the measured one on average and up to 1.1 eV off; no alloy or metallic compound was checked, and of magnetic compounds only two oxides, whose O vacancies were 0.3 and 0.9 eV too high."}, "notes": ["It is in a supercell of 64 atoms that repeats every 9.8 Å."], "caution": "Some of these results are doubtful; see the notes after them.", "values": {"formation_energy_with_its_atom_put_in_its_element_eV": 2.47, "the_same_with_no_atom_moved_eV": 2.67, "element_as": "Ge (space group Fd-3m)", "change_of_net_moment_muB": null}, "structure": {"cell": {"a": 8.227, "b": 8.233, "c": 8.837, "alpha": 110.16, "beta": 110.12, "gamma": 105.11}, "sites": [["Ti", "2i", 0.0361, 0.2114, 0.3754], ["Ti", "2i", 0.0871, 0.405, 0.1279], ["Ti", "2i", 0.1625, 0.8411, 0.3771], ["Ti", "2i", 0.2143, 0.0393, 0.1246], ["Ti", "2i", 0.2862, 0.4585, 0.872], ["Ti", "2i", 0.3359, 0.6592, 0.6243], ["Ti", "2i", 0.4129, 0.0894, 0.8751], ["Ti", "2i", 0.4608, 0.2888, 0.6227], ["Ge", "2i", 0.2594, 0.7118, 0.1248], ["Si", "2i", 0.0121, 0.4679, 0.625], ["Si", "2i", 0.0934, 0.1368, 0.8748], ["Si", "2i", 0.1565, 0.112, 0.625], ["Si", "2i", 0.2382, 0.7831, 0.8725], ["Si", "2i", 0.344, 0.3869, 0.3751], ["Si", "2i", 0.4068, 0.3622, 0.1249], ["Si", "2i", 0.49, 0.0353, 0.3773]], "relaxed_in": "r²SCAN", "starting_structure": "an ordered model of a disordered alloy, made by putting other elements into a structure from the Materials Project or the Crystallography Open Database and relaxing it with the learned potential PET-OMat"}, "ground_state": {"method": "r²SCAN", "program": "dft", "energy_above_hull_meV_per_atom": 8, "magnetic_order": "none"}, "notes_on_the_results": {"notes": ["Relaxing moves the nearest atoms: 2 Si by 0.16 Å inwards on average; 7 Ti by 0.01 Å inwards on average.", "A learned potential (PET-OMat) gave DFT its first guess, and found no other low minimum by pushing the atoms around this vacancy.", "It came out with a moment of 1.0 μB, which isn't settled, since r²SCAN gives false moments to some non-magnetic metals.", "The crystal lies above a mixture that has elemental Ge, so Ge's chemical potential in it may be above the element's, which would raise the energy by as much."]}, "run_times": {"this_property": ["The learned potential PET-OMat, relaxations of a supercell with a vacancy (63 atoms, 1 defect position): 29 s on 16 vCPUs (Intel Xeon).", "r²SCAN relaxation in a fixed cell, 2 runs (16 k-points, 4 steps): 4 s (63 atoms) and 5 s (64 atoms) on one H100 GPU.", "r²SCAN relaxation in a fixed cell (63 atoms, 16 k-points, spin-polarised, 4 steps): 2.1 min on 16 vCPUs (Intel Xeon).", "r²SCAN single point, 4 runs: from 25 s (32 atoms, 32 k-points) to 6.8 min (63 atoms, 16 k-points, spin-polarised) on 4 vCPUs, summing to 15 min.", "r²SCAN single point (32 atoms, 288 k-points): 4 s on one H100 GPU.", "r²SCAN single point (63 atoms, 144 k-points, spin-polarised): 4.9 min on 32 vCPUs (AMD EPYC).", "Together these used 4.3 vCPU-hours and 13 s of an H100.", "Its runs, timed or not, include those on the perfect crystal, but not any shared ones behind its element's energy."]}}